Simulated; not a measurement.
{"material": "amorphous Sn₅₁Ge₂₉W₂₀ oxide", "nominal_atomic_percent": {"Ge": 9.06, "O": 68.75, "Sn": 15.94, "W": 6.25}, "how_its_cells_were_made": "The learned potential PET-MAD-S 1.6 cooled 6 melts of about 100 atoms (starting temperature 3500 to 4000 K) at 77 to 88 K/ps, with its pressure corrected to DFT's, to 45% of their starting temperature, and then to 300 K in a few ps. VASP, in r²SCAN+rVV10 without spin, then relaxed each glass's atoms and volume at 0 K. Springs kept the hot anions from pairing. So fast a quench leaves more disorder than a real glass has, and the composition may really crystallise or unmix.", "cells": 6, "density": {"method": "The volume that VASP's r²SCAN+rVV10 gave after the learned potential's quench.", "known_error": "It was 4% from the measured density (root mean square) in 45 oxide glasses and dense films.", "g_per_cm3": 5.78}, "thermal_conductivity": {"method": "Calculated by the harmonic theory of Allen and Feldman, in r²SCAN+rVV10 without spin, by our plane-wave PAW DFT code. That relaxed each cell's atoms again at its volume, to 0.003 eV/Å, and found its force constants by perturbation theory, at 500 eV and Γ. They were interpolated to 4×4×4 wavevectors, with the long-ranged forces of the Born charges. A mode's diffusivity sums its couplings to the others by the heat flux, and we gave that sum's delta function a Gaussian's standard deviation of 1.1 to 1.2 meV, which is four spacings of the lower half of the modes. The modes have Bose–Einstein statistics, and the structure is frozen at every temperature. Anharmonicity, the long free paths of sound waves, any electrons' heat and a film's interfaces are left out.", "known_error": "It usually reads low, and it failed its check on films. For about 55 bulk oxide glasses at room temperature, it gave a median 0.8 of the measured value, and 0.65 to 1.1 for eight in ten. About a quarter of those were measured as diffusivities, which we multiplied by our own heat capacities. For 19 oxide and nitride films the median was 0.8 too, but that range was 0.5 to 1.6, and it predicted the changes between one laboratory's films no better than assuming none. In–Zn and In–Ga–Zn oxides read 0.45 to 0.75, and no oxide of Hf or Zr could be checked. Other temperatures are nearly unchecked, and the cold values can be much lower still, as Si₃N₄'s was at 100 K.", "numerical_tests": "In tests on three to fourteen oxide cells each, other k-points, a higher cutoff or HSE06 moved the value at 300 K by under 2%. Twice the atoms moved Al₂O₃'s by 2%, and SiO₂'s by −1 ± 8%. VASP's force constants, with our own sum, agreed within 3% in two cells.", "cautions": ["Some of these results are doubtful; see the notes after them."], "at_300_k_w_per_m_k": 0.589, "its_standard_error_over_the_cells": 0.03, "by_cell_at_300_k_w_per_m_k": {"1": 0.592, "2": 0.707, "3": 0.544, "4": 0.545, "5": 0.556, "6": 0.591}, "thermal_diffusivity_at_300_k_mm2_per_s": 0.269, "by_temperature_w_per_m_k": {"100 K": 0.337, "150 K": 0.438, "200 K": 0.506, "250 K": 0.554, "300 K": 0.589, "400 K": 0.635, "500 K": 0.662, "600 K": 0.678}, "notes_on_the_results": {"cautions": ["In cell 1, some interpolated modes away from Γ are imaginary, and are left out."]}}, "minimum_thermal_conductivity": {"method": "Cahill and Pohl's formula, for comparison, with the speeds of sound from Voigt's averages of VASP's r²SCAN+rVV10 elastic constants. For those a learned potential proposed how the ions follow a strain.", "known_error": "For about 75 oxides and nitrides, the value at 300 K was a median 1.0 times the measured one, and 0.7 to 1.6 for eight in ten. Such cells' Young's moduli average about a fifth under the measured ones, so the speeds are probably a tenth low.", "longitudinal_and_transverse_speeds_km_per_s": [4.15, 2.32], "at_300_k_w_per_m_k": 0.79, "at_high_temperature_w_per_m_k": 0.85}, "thermodynamics": {"method": "Our harmonic sums over the same r²SCAN+rVV10 modes of our DFT code, at constant volume.", "known_error": "They weren't checked against measurements. They leave out anharmonicity, expansion, the glass transition and the configurational entropy.", "heat_capacity_j_per_g_k": {"100 K": 0.163, "150 K": 0.239, "200 K": 0.298, "250 K": 0.343, "300 K": 0.378, "400 K": 0.425, "500 K": 0.454, "600 K": 0.471}, "vibrational_entropy_at_300_k_j_per_k_and_mole_of_atoms": 19.8, "zero_point_energy_mev_per_atom": 73.6}, "vibrations": {"method": "Our sums over the same harmonic r²SCAN+rVV10 modes and Allen–Feldman diffusivities of our DFT code, with the cells pooled. A participation ratio is 1 where all atoms share a mode's energy equally.", "known_error": "They weren't checked against measurements. In four cells of various glasses, VASP's wavenumbers agreed within about 5 cm⁻¹ (root mean square). So small a cell describes the lowest band poorly, and overstates a localised mode's participation ratio.", "columns": ["per cent of the modes", "their mean diffusivity in mm²/s", "per cent of the conductivity at 300 K", "their mean participation ratio at Γ", "per cent of the infrared intensity at Γ, by the Born charges of every cell"], "by_wavenumber_per_cm": {"0 to 100": [10.1, 0.509, 26.0, 0.26, 1.1], "100 to 200": [18.1, 0.332, 29.5, 0.37, 4.8], "200 to 300": [17.0, 0.259, 20.1, 0.39, 10.3], "300 to 400": [11.7, 0.181, 8.7, 0.29, 11.0], "400 to 500": [11.3, 0.139, 5.5, 0.2, 12.4], "500 to 600": [8.9, 0.145, 3.9, 0.17, 13.8], "600 to 700": [5.7, 0.147, 2.1, 0.12, 12.3], "700 to 800": [7.3, 0.169, 2.3, 0.14, 18.4], "800 to 900": [6.3, 0.182, 1.7, 0.13, 12.1], "900 to 1000": [2.8, 0.073, 0.2, 0.06, 3.2], "1000 to 1100": [0.7, 0.007, 0.0, 0.02, 0.6]}}, "dielectric_response": {"method": "Perturbation theory in r²SCAN+rVV10 by our DFT code, on a shifted 2×2×2 mesh, with the ions' part from the harmonic modes at Γ. One soft mode can dominate that part in a cell, so these are medians over every cell.", "known_error": "These weren't themselves checked against measurements. In 356 oxide cells both constants were a median 2% above those of a method in VASP, whose static constant erred by about 25% against measured oxides. That one was 1.6 to 1.8 times too high for five of nine films with much La or Zr, and only 0.4 to 0.6 of the four highest measured constants, those of Nb₂O₅, SrTa₂O₆, LaLuO₃ and a bismuth borate.", "electronic_dielectric_constant": 3.67, "static_dielectric_constant": 11.9, "mean_born_charges_e": {"Ge": 3.53, "O": -1.93, "Sn": 4.14, "W": 5.42}}, "run_times": ["r²SCAN+rVV10 relaxation, perturbation theory with a field and Allen–Feldman sums in our DFT code, 6 runs (99 to 103 atoms): 568 to 647 s each on 16 vCPUs (AMD EPYC)."]}